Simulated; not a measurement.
{"formula": "Y2CoRuSi2", "space_group": "P-4m2", "property": "magnetic moments under pressure", "method": {"name": "r²SCAN, from cells of slightly less and more volume with the shape and atoms relaxed, at 0 K", "program": "dft", "known_error": "In our tests of r²SCAN on three strongly magnetic metals, the net moment's fall with pressure was within 12% of the measured one in two of them, but three times too small in YFe₂, and in 29 crystals whose d ln m/d ln V was 1 or more, another meta-GGA found no magnetic order in half, and typically differed by a factor of two in the rest."}, "caution": "The crystal's structure or ground state is in some doubt; see the notes after the results.", "values": {"log_moment_slope_with_log_volume": 2.62, "hydrostatic_bulk_modulus_GPa": 105}, "structure": {"cell": {"a": 4.048, "c": 6.657}, "sites": [["Y", "2g", 0, 0.5, 0.322], ["Co", "1a", 0, 0, 0], ["Ru", "1b", 0.5, 0.5, 0], ["Si", "2g", 0, 0.5, 0.8127]], "relaxed_in": "r²SCAN", "starting_structure": "a calculated one from the Open Quantum Materials Database"}, "ground_state": {"method": "r²SCAN", "program": "dft", "energy_above_hull_meV_per_atom": 0, "magnetic_order": "ferromagnetic"}, "notes_on_the_results": {"notes": ["With 2% less and more volume (steps of 0.02 in ln V), and the shape and atoms relaxed, in the same magnetic order, the pressure changes by +2.24 and −1.97 GPa, which is a bulk modulus of 105 GPa. Each 1% of volume changes a by 0.23% and c by 0.55%.", "The integral of the spin density's size, which is 0.10 μB per atom, changes by −5.74% when squeezed and by +4.75% when stretched, so d ln m/d ln V is 2.62. The net moment changes by −0.001 and +0.001 μB per formula unit.", "The remaining notes are on the crystal's structure and ground state.", "DFT often gives a metal weak moments that the real one lacks, so this one's may not be real."]}, "run_times": {"this_property": ["r²SCAN relaxation in a fixed cell, 7 runs (6 atoms, 810 k-points, spin-polarised): from 23 s (2 steps) to 77 s (4 steps) on 16 vCPUs (Intel Xeon), summing to 4.8 min."]}}